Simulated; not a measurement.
{"formula": "Ba4ZnIn", "space_group": "P4/mmm", "property": "electric field gradients and quadrupole couplings", "method": {"name": "r²SCAN+rVV10", "program": "dft", "known_error": "These runs use the DFT code's usual PAW data, as the ground state did."}, "notes": ["The gradients are for atoms at rest. Vzz is the tensor's principal value of largest size. A coupling is the size of eQVzz/h, for the isotope's tabulated quadrupole moment Q (Stone, IAEA, INDC(NDS)-0833, 2021). A site's number counts its element's sites in the structure's order.", "Spin–orbit coupling is left out, which can move the gradients at and beside In. In our tests it moved some heavy elements' by next to nothing, and Bi's in Bi₂Se₃ by over half.", "The gradients are those of the magnetic state, whose order, uneven filling of the orbitals or slight distortion can give a site a gradient or an asymmetry that the structure's symmetry forbids. Where it makes a site's atoms differ, the largest is given. An NQR line leaves out the hyperfine field of that order, which would split it."], "caution": "Some of these results are doubtful; see the notes after them.", "structure": {"cell": {"a": 4.175, "c": 15.445}, "sites": [["Ba", "2g", 0, 0, 0.3675], ["Ba", "2h", 0.5, 0.5, 0.122], ["Zn", "1a", 0, 0, 0], ["In", "1d", 0.5, 0.5, 0.5]], "relaxed_in": "r²SCAN+rVV10", "starting_structure": "a calculated one from the Alexandria database"}, "values": {"sites": {"Ba1": {"Vzz_1e21_V_per_m2": -0.7, "asymmetry": 0.0, "isotope": "137Ba", "quadrupole_coupling_size_MHz": 3.98, "highest_NQR_line_MHz": 1.99}, "Ba2": {"Vzz_1e21_V_per_m2": 2.92, "asymmetry": 0.0, "isotope": "137Ba", "quadrupole_coupling_size_MHz": 16.6, "highest_NQR_line_MHz": 8.32}, "Zn": {"Vzz_1e21_V_per_m2": 0.72, "asymmetry": 0.0, "isotope": "67Zn", "quadrupole_coupling_size_MHz": 2.13, "highest_NQR_line_MHz": 0.64}, "In": {"Vzz_1e21_V_per_m2": -6.76, "asymmetry": 0.0, "Vzz_axis": "along c", "isotope": "115In", "quadrupole_coupling_size_MHz": 126, "highest_NQR_line_MHz": 21.0}}}, "ground_state": {"method": "r²SCAN+rVV10", "program": "dft", "energy_above_hull_meV_per_atom": null, "magnetic_order": "ferromagnetic", "kind_of_order_is_decided_in_this_method": false}, "notes_on_the_results": {"notes": ["At Ba1, Ba2 and Zn, a coarser mesh of k-points may change the gradient by up to a quarter, or by 0.04 × 10²¹ V/m² where it is small.", "The remaining notes are on the crystal's structure and ground state.", "The magnetic order is undecided, since the lowest states are too close to rank with confidence. DFT often gives a metal weak moments that the real one lacks, so this one's may not be real.", "We don't give the energy above the hull, which is in doubt."]}, "run_times": {"this_property": ["r²SCAN+rVV10 single point with electric field gradients (6 atoms, 1,536 k-points, spin-polarised): 3.5 min on 4 vCPUs (Intel Xeon).", "r²SCAN+rVV10 single point with electric field gradients on a coarser k-mesh as a check (6 atoms, 726 k-points, spin-polarised): 2.9 min on 4 vCPUs (Intel Xeon).", "Together these used 26 vCPU-minutes."]}}